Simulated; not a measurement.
{"formula": "CaTe2F10", "space_group": "C2/c", "property": "orbital make-up of the electronic states", "method": {"name": "r²SCAN+rVV10, with Löwdin's projections of the states", "program": "our DFT code", "known_error": "In our tests on 61 crystals, our DFT code and VASP agreed within 0.05 eV on a centre and 1 point on a share nine times in ten, but another choice of orbitals often changes a share by 10 to 60% of itself, and typically moves a centre by 0.1 eV, or by 0.3 for an early metal's d and 0.7 for a metal's p."}, "notes": ["Our DFT code projects the states on free atoms' orbitals, made orthogonal by Löwdin's method, and our own script averages over energy, so counts and shares are approximate.", "A shell's centre is the mean energy of the middle 80% of its filled states, over all its element's atoms, and its marks are the means around their 10% and 90% points. Its count includes its share of the bonds, so a formally empty shell has one too.", "What a shell has below the lowest energy that is counted, as in the 2s bands of N, O and F, is left out, so its count can be short.", "Energies are from the valence-band top, and states are counted down to −12 eV, or −17 for Te 5s. A shell may have gaps between its marks, so its centre is a mean and needn't be a level. Weight in a distant band can pull a mark far out, and the centre too.", "The shares of the highest filled and the lowest empty state are means over any states that are degenerate with them. Those within 0.3 eV can differ, since a flatter band nearby can outweigh that state.", "The rest of the states lies in shells that aren't named, such as most elements' outer s, or in no orbital, as between the atoms. Most metals' empty p shells aren't projected on, so their neighbours' counts and shares take in part of that weight.", "The empty d shell of Ca is projected on for the shares, and not for the counts.", "The d shell of Ca is wide enough to take in part of the neighbours' states, so its weight in the filled states can be too high.", "These states are calculated without spin–orbit coupling, which would split Te 5p.", "The remaining notes are on the crystal's structure and ground state.", "The gap of a halide in r²SCAN+rVV10 is typically 25 to 35% too narrow, by our tests."], "caution": "The crystal's structure or ground state is in some doubt; see the notes after the results.", "structure": {"cell": {"a": 17.511, "b": 4.269, "c": 10.123, "beta": 111.02}, "sites": [["Ca", "4e", 0, 0.1287, 0.25], ["Te", "8f", 0.1538, 0.4985, 0.549], ["F", "8f", 0.0612, 0.227, 0.511], ["F", "8f", 0.0658, 0.3386, 0.8614], ["F", "8f", 0.0939, 0.3029, 0.1593], ["F", "8f", 0.1733, 0.167, 0.429], ["F", "8f", 0.1978, 0.2177, 0.706]], "relaxed_in": "r²SCAN+rVV10", "starting_structure": "a calculated one from the Open Quantum Materials Database"}, "values": {"filled_shells": {"Te 5s": {"electrons_per_atom": 1.6, "centre_eV": -7.29, "lower_mark_eV": -10.0, "upper_mark_eV": -0.2}, "Te 5p": {"electrons_per_atom": 1.5, "centre_eV": -4.35, "lower_mark_eV": -5.6, "upper_mark_eV": -0.3}, "F 2p": {"electrons_per_atom": 5.6, "centre_eV": -2.86, "lower_mark_eV": -5.3, "upper_mark_eV": -1.4}}, "shares_within_0.3_eV_of_the_valence_band_top_percent": {"F 2p": 61, "Te 5s": 22, "Te 5p": 14, "Ca 3d": 1, "the rest": 2}, "shares_within_0.3_eV_of_the_conduction_band_bottom_percent": {"Te 5p": 58, "F 2p": 21, "Te 5s": 5, "Ca 3d": 3, "the rest": 13}, "shares_of_the_highest_filled_state_percent": {"F 2p": 61, "Te 5s": 23, "Te 5p": 14, "Ca 3d": 1, "the rest": 2}, "shares_of_the_lowest_empty_state_percent": {"Te 5p": 64, "F 2p": 17, "Ca 3d": 3, "Te 5s": 1, "the rest": 15}}, "ground_state": {"method": "r²SCAN+rVV10", "program": "our DFT code", "energy_above_hull_meV_per_atom": 9, "magnetic_order": "none"}, "notes_on_the_results": {"notes": ["The remaining notes are on the crystal's structure and ground state.", "The crystal's relaxation moved far from the starting structure."]}, "run_times": {"this_property": ["Our DFT code, r²SCAN+rVV10 single point with density of states, 2 runs (26 atoms, 108 k-points, 1,176-point k-mesh for the density of states): 87 to 98 s each on 16 vCPUs (AMD EPYC).", "Of these, the runs added for the analysis of the shells (methods run: r²SCAN+rVV10) used 26 vCPU-minutes.", "Of these, the runs added for the analysis of the band edges (methods run: r²SCAN+rVV10) used 23 vCPU-minutes.", "A calculation may also rest on runs that weren't added for it."]}}